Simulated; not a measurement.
{"formula": "BaY4Si5O17", "space_group": "P2_1/m", "property": "surface energy and band edges", "of": {"face": "(0 1 0)", "termination": "half a plane of O, with O at 0.68 Å and Y at 0.77 Å beneath it as cut"}, "method": {"name": "r²SCAN on a slab, with HSE06 for the band edges that are marked so", "program": "dft", "known_error": "In our tests on ten faces, ionisation energies were on average 0.4 eV off in HSE06 and 0.8 in r²SCAN, and up to 1.1 and 1.7 too low (MgO), and seven faces' affinities 0.3 and 0.4 eV off on average, and up to 0.9 and 1.2; the surface energy is untested."}, "notes": ["The cut parts groups that share a corner in the crystal, and leaves the bridging O on only one of them. Such a face may bond again in a way that wasn't found, and lie much lower.", "The band edges are the crystal's own, and leave out the face's states in the gap.", "The cut leaves half of one plane on each side, and a face that ends in a whole plane can have very different values.", "The cut breaks 10.9 Y–O (2.25 to 2.31 Å) and 2.7 Si–O (1.63 Å) bonds per nm², for the two new faces together.", "The slab is bare and stoichiometric. A learned potential (PET-OMat) chose its cut and starting positions, from which r²SCAN relaxed it, with its middle held. A reconstruction may have been missed.", "The remaining notes are on the crystal's structure and ground state.", "The gap in r²SCAN is typically 20 to 30% too narrow, by our tests."], "caution": "Some of these results are doubtful; see the notes after them.", "values": {"surface_energy_J_per_m2": 1.33, "ionisation_energy_eV": 7.17, "electron_affinity_eV": 1.6, "ionisation_energy_hse06_eV": 7.97, "electron_affinity_hse06_eV": 1.33, "gap_at_face_eV": 4.52, "filled_surface_states_above_valence_top_eV": 0.85, "empty_surface_states_below_conduction_bottom_eV": 0.2, "tensile_surface_stress_averaged_over_directions_N_per_m": 0.8, "outer_atoms_move_out_from_slab_middle_A": {"O": -1.03}}, "structure": {"cell": {"a": 5.542, "b": 19.794, "c": 6.881, "beta": 106.65}, "sites": [["Ba", "2e", 0.2433, 0.25, 0.3107], ["Y", "4f", 0.3011, 0.0389, 0.6182], ["Y", "4f", 0.3523, 0.6584, 0.0185], ["Si", "2e", 0.0644, 0.25, 0.7807], ["Si", "4f", 0.1968, 0.0608, 0.0956], ["Si", "4f", 0.2284, 0.6358, 0.4927], ["O", "2a", 0, 0, 0], ["O", "2e", 0.3559, 0.25, 0.9186], ["O", "2e", 0.8665, 0.25, 0.9142], ["O", "4f", 0.0184, 0.1837, 0.6304], ["O", "4f", 0.0437, 0.1284, 0.1151], ["O", "4f", 0.1031, 0.5635, 0.5188], ["O", "4f", 0.3624, 0.6735, 0.703], ["O", "4f", 0.3696, 0.0732, 0.9412], ["O", "4f", 0.3741, 0.0342, 0.3131], ["O", "4f", 0.4194, 0.6295, 0.3516]], "relaxed_in": "r²SCAN", "starting_structure": "a calculated one from the Materials Project", "slab": {"atoms": 216, "thickness_A": 39.6, "surface_cell": {"a": 6.88, "b": 11.08, "gamma": 73.3}}}, "ground_state": {"method": "r²SCAN", "program": "dft", "energy_above_hull_meV_per_atom": 0, "magnetic_order": "none"}, "notes_on_the_results": {"notes": ["Relaxing forms new Si–O bonds of 1.78 Å in place of severed ones.", "It moves O atoms by up to 1.2 Å, so the values are of a face that has rearranged, and may no longer end as it was cut.", "Another cut of this face, which the learned potential puts about as low or lower, wasn't calculated to the end or failed a check."]}, "run_times": {"this_property": ["The learned potential PET-OMat, first guess at the structure, which DFT may not use (54 atoms): 19 s on 4 vCPUs (AMD EPYC).", "The learned potential PET-OMat, screening and relaxations of candidate slabs, 5 runs: from 4.4 min (at most 128 atoms, 1 face) to 17 min (at most 200 atoms, 6 faces) on 16 vCPUs (AMD EPYC), summing to 50 min.", "r²SCAN relaxation in a fixed cell, 6 runs (cell with vacuum): from 42 s (108 atoms, 3 k-points, 6 steps) to 3.5 min (216 atoms, 6 k-points, 8 steps) on 16 vCPUs (AMD EPYC), summing to 8.7 min.", "r²SCAN single point, 18 runs: from 14 s (54 atoms, 16 k-points) to 23 min (216 atoms, 40 k-points, cell with vacuum) on 16 vCPUs (AMD EPYC), summing to 54 min.", "r²SCAN single point with band energies, 5 runs: from 10 s (54 atoms, 10 k-points, bands at 1 k-point) to 5.2 min (216 atoms, 6 k-points, bands at 17 k-points, cell with vacuum) on 16 vCPUs (AMD EPYC), summing to 12 min.", "HSE06 single point with band energies (54 atoms, 10 k-points, bands at 2 k-points): 31 s on 32 vCPUs (AMD EPYC).", "HSE06 single point, 2 runs (108 atoms, cell with vacuum): 2.3 min (2 k-points) and 2.9 min (4 k-points) on 16 vCPUs (AMD EPYC).", "Together these used 35 vCPU-hours.", "These runs were for 5 cuts of its faces together."]}}